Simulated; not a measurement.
{"formula": "YMg2", "space_group": "Pnma", "property": "orbital make-up of the electronic states", "method": {"name": "r²SCAN, with Löwdin's projections of the states", "program": "our DFT code", "known_error": "In our tests on 61 crystals, our DFT code and VASP agreed within 0.05 eV on a centre and 1 point on a share nine times in ten, but another choice of orbitals often changes a share by 10 to 60% of itself, and typically moves a centre by 0.1 eV, or by 0.3 for an early metal's d and 0.7 for a metal's p."}, "notes": ["Our DFT code projects the states on free atoms' orbitals, made orthogonal by Löwdin's method, and our own script averages over energy, so counts and shares are approximate.", "A shell's centre is the mean energy of the middle 80% of its filled states, over all its element's atoms, and its marks are the means around their 10% and 90% points. Its count includes its share of the bonds, so a formally empty shell has one too.", "Energies are from the Fermi level, and states are counted down to −17 eV. A shell may have gaps between its marks, so its centre is a mean and needn't be a level. Weight in a distant band can pull a mark far out, and the centre too.", "Densities of states are of both spins, and are converged to about 5%, except beside narrow peaks and in dips. Those at the Fermi level are averaged over about 0.1 eV, so beside a steep edge they take in its tail.", "The rest of the states lies in shells that aren't named, such as most elements' outer s, or in no orbital, as between the atoms. Most metals' empty p shells aren't projected on, so their neighbours' counts and shares take in part of that weight.", "The d shell of Y is wide enough to take in part of the neighbours' states, so its weight in the filled states and at the Fermi level can be too high."], "values": {"filled_shells": {"Y 4d": {"electrons_per_atom": 2.8, "centre_eV": -1.11, "lower_mark_eV": -2.9, "upper_mark_eV": -0.2}}, "states_at_the_fermi_level_per_eV_per_atom": 0.67, "mean_states_per_eV_per_atom_in_ranges_from_the_fermi_level": {"−1.5 to 0 eV": 0.69, "−0.3 to 0 eV": 0.75, "0 to 0.3 eV": 0.52, "0 to 1.5 eV": 0.57}, "shares_at_the_fermi_level_percent": {"Y 4d": 70, "the rest": 30}, "states_at_the_fermi_level_per_eV_per_atom_of_its_element": {"Y 4d": 1.42}}, "structure": {"cell": {"a": 6.428, "b": 5.109, "c": 9.434}, "sites": [["Y", "4c", 0.176, 0.25, 0.0779], ["Mg", "4c", 0.0399, 0.25, 0.7333], ["Mg", "4c", 0.1707, 0.25, 0.4116]], "relaxed_in": "r²SCAN", "starting_structure": "a calculated one from the Alexandria database"}, "ground_state": {"method": "r²SCAN", "program": "our DFT code", "energy_above_hull_meV_per_atom": 28, "magnetic_order": "none"}, "notes_on_the_results": {"notes": ["Within 1.5 eV of the Fermi level the density of states, per eV and atom and averaged over about 0.1 eV, is highest (1.03) at −0.65 eV. It stays above half of that from −1.18 to +0.13 eV. Within 1.5 eV of the Fermi level it is lowest (0.40) at −1.40 eV.", "The remaining notes are on the crystal's structure and ground state.", "The crystal lies 28 meV per atom above another structure of this formula, a measured one (COD 1538856) in space group P6_3/mmc."]}, "run_times": {"this_property": ["Our DFT code, r²SCAN single point with density of states (12 atoms, 168 k-points, 910-point k-mesh for the density of states): 14 s on 16 vCPUs (AMD EPYC)."]}}